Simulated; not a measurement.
{"formula": "Ge7Si9", "space_group": "P1", "property": "orbital make-up of the electronic states", "method": {"name": "r²SCAN, with Löwdin's projections of the states", "program": "our DFT code", "known_error": "In our tests on 61 crystals, our DFT code and VASP agreed within 0.05 eV on a centre and 1 point on a share nine times in ten, but another choice of orbitals often changes a share by 10 to 60% of itself, and typically moves a centre by 0.1 eV, or by 0.3 for an early metal's d and 0.7 for a metal's p."}, "notes": ["Our DFT code projects the states on free atoms' orbitals, made orthogonal by Löwdin's method, and our own script averages over energy, so counts and shares are approximate.", "A shell's centre is the mean energy of the middle 80% of its filled states, over all its element's atoms, and its marks are the means around their 10% and 90% points. Its count includes its share of the bonds, so a formally empty shell has one too.", "Energies are from the valence-band top, and states are counted down to −17 eV. A shell may have gaps between its marks, so its centre is a mean and needn't be a level. Weight in a distant band can pull a mark far out, and the centre too.", "The shares of the highest filled and the lowest empty state are means over any states that are degenerate with them. Those within 0.3 eV can differ, since a flatter band nearby can outweigh that state.", "The rest of the states lies in shells that aren't named, such as most elements' outer s, or in no orbital, as between the atoms."], "structure": {"cell": {"a": 7.83, "b": 9.585, "c": 9.587, "alpha": 109.47, "beta": 90, "gamma": 90.01}, "sites": [["Ge", "1a", 0, 0, 0], ["Ge", "1a", 0, 0.4953, 0.4963], ["Ge", "1a", 0.2442, 0.8694, 0.6216], ["Ge", "1a", 0.2469, 0.622, 0.8729], ["Ge", "1a", 0.2491, 0.123, 0.6189], ["Ge", "1a", 0.4948, 0.2485, 0.9973], ["Ge", "1a", 0.4947, 0.739, 0.4906], ["Ge", "1a", 0.7432, 0.1229, 0.6226], ["Ge", "1a", 0.7436, 0.37, 0.3686], ["Ge", "1a", 0.7436, 0.8731, 0.8743], ["Ge", "1a", 0.7452, 0.1146, 0.3655], ["Ge", "1a", 0.7452, 0.618, 0.8718], ["Ge", "1a", 0.7479, 0.8673, 0.6185], ["Ge", "1a", 0.9973, 0.2507, 0.7508], ["Si", "1a", 0.0002, 0.9923, 0.2475], ["Si", "1a", 0.2445, 0.3745, 0.1251], ["Si", "1a", 0.2456, 0.6203, 0.1237], ["Si", "1a", 0.2468, 0.1185, 0.3669], ["Si", "1a", 0.2484, 0.3664, 0.3689], ["Si", "1a", 0.2484, 0.8731, 0.8729], ["Si", "1a", 0.4918, 0.991, 0.2424], ["Si", "1a", 0.4925, 0.4902, 0.4957], ["Si", "1a", 0.4924, 0.9968, 0.9976], ["Si", "1a", 0.495, 0.2493, 0.7468], ["Si", "1a", 0.4951, 0.4937, 0.7437], ["Si", "1a", 0.495, 0.7433, 0.2414], ["Si", "1a", 0.7465, 0.6215, 0.1236], ["Si", "1a", 0.7477, 0.3743, 0.1206], ["Si", "1a", 0.9972, 0.2521, 0.0023], ["Si", "1a", 0.997, 0.4986, 0.7472], ["Si", "1a", 0.9974, 0.7444, 0.4921], ["Si", "1a", 0.9972, 0.7447, 0.2454]], "relaxed_in": "r²SCAN", "starting_structure": "a calculated one from the Open Quantum Materials Database"}, "values": {"filled_shells": {"Ge 4s": {"electrons_per_atom": 1.3, "centre_eV": -9.32, "lower_mark_eV": -11.9, "upper_mark_eV": -5.1}, "Ge 4p": {"electrons_per_atom": 2.8, "centre_eV": -3.65, "lower_mark_eV": -8.8, "upper_mark_eV": -1.3}, "Si 3p": {"electrons_per_atom": 2.7, "centre_eV": -3.85, "lower_mark_eV": -8.9, "upper_mark_eV": -1.4}}, "shares_within_0.3_eV_of_the_valence_band_top_percent": {"Ge 4p": 49, "Si 3p": 47, "the rest": 3}, "shares_within_0.3_eV_of_the_conduction_band_bottom_percent": {"Si 3p": 35, "Ge 4p": 23, "Ge 4s": 17, "the rest": 25}, "shares_of_the_highest_filled_state_percent": {"Ge 4p": 49, "Si 3p": 47, "the rest": 3}, "shares_of_the_lowest_empty_state_percent": {"Si 3p": 37, "Ge 4p": 21, "Ge 4s": 16, "the rest": 26}}, "ground_state": {"method": "r²SCAN", "program": "our DFT code", "energy_above_hull_meV_per_atom": 9, "magnetic_order": "none"}, "notes_on_the_results": {"notes": ["The remaining notes are on the crystal's structure and ground state.", "At its size, the gap in r²SCAN is typically 20 to 40% too narrow, by our tests, and can be under half the real one."]}, "run_times": {"this_property": ["Our DFT code, r²SCAN single point with density of states (32 atoms, 4×4×4 k-mesh, 252-point k-mesh for the density of states): 5.3 min on 16 vCPUs (AMD EPYC)."]}}